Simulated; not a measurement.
{"formula": "MgSn2F6", "space_group": "P2_1/c", "property": "Mössbauer parameters", "of": {"nucleus": "119Sn"}, "method": {"name": "r²SCAN", "program": "dft", "known_error": "In our tests its isomer shifts missed 27 measured ones by 0.12 mm/s on average, and its splittings were typically a quarter off, and too large for tin(II)."}, "notes": ["The parameters are for atoms at rest. Velocities are for the γ ray of 23.87 keV. The splitting has the sign of eQVzz, for the excited level's tabulated quadrupole moment Q of −132 mb (Stone, IAEA, INDC(NDS)-0833, 2021).", "The isomer shift is against CaSnO₃ or SnO₂, from the density at the nucleus by a straight line that is fitted to the measured shifts of 27 sites. How well it ranks similar crystals hasn't been tested.", "Spin–orbit coupling is left out, which can move the gradients at and beside Sn. In our tests it moved some heavy elements' by next to nothing, and Bi's in Bi₂Se₃ by over half.", "The remaining notes are on the crystal's structure and ground state.", "The gap of a halide in r²SCAN is typically 25 to 35% too narrow, by our tests."], "values": {"sites": {"Sn": {"isomer_shift_mm_per_s": 3.36, "quadrupole_splitting_mm_per_s": 1.97, "Vzz_1e21_V_per_m2": -23.7, "asymmetry": 0.08, "Vzz_axis": "at 51° to its shortest bond (to F)"}}}, "structure": {"cell": {"a": 5.533, "b": 7.756, "c": 9.393, "beta": 124.01}, "sites": [["Mg", "2a", 0, 0, 0], ["Sn", "4e", 0.2648, 0.1197, 0.7411], ["F", "4e", 0.1799, 0.1169, 0.2239], ["F", "4e", 0.2978, 0.6848, 0.6088], ["F", "4e", 0.2715, 0.1313, 0.9657]], "relaxed_in": "r²SCAN", "starting_structure": "a calculated one from the Alexandria database"}, "ground_state": {"method": "r²SCAN", "program": "dft", "energy_above_hull_meV_per_atom": 24, "magnetic_order": "none"}, "notes_on_the_results": {"notes": ["By Löwdin's projections, Sn's valence shell holds 1.79 s and 1.07 p electrons, of which the p orbital along the axis of Vzz holds 0.52 electrons, and the two across it 0.28 each on average. These counts move charge from anions to cations, so they compare only between sites with like neighbours, and to about 0.03 electron. In our tests such counts followed large changes of a gradient, but not always those of about 10%. In a few test crystals an s electron was worth about +3.6 mm/s of shift, and a p electron −0.4.", "The remaining notes are on the crystal's structure and ground state.", "An estimate puts this formula's other structure higher. It rests on a stored DFT result in the DFT code's r²SCAN+rVV10, shifted by a fit to the scale of the DFT code's r²SCAN. Only the shift depends on a structure that a learned potential relaxed."]}, "run_times": {"this_property": ["r²SCAN single point with electric field gradients (18 atoms, 120 k-points): 10 s on 16 vCPUs (AMD EPYC).", "r²SCAN single point (18 atoms, 120 k-points): 12 s on 16 vCPUs (AMD EPYC).", "Together these used 5.9 vCPU-minutes."]}}